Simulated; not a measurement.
{"formula": "KV3O6(SeO3)2", "space_group": "P6_3", "property": "effective masses", "method": {"name": "r²SCAN without spin–orbit coupling or phonons, as the bare bands' conductivity masses, averaged over each edge's carriers at 300 K", "program": "The DFT code and BoltzTraP2 26.3.1"}, "notes": ["A carrier's mass is the harmonic mean over directions.", "The distance to the next band is the least at one k-point, among the states within 0.1 eV of the edge.", "Values are capped at 50 mₑ. A heavier mass is only rough, and the interpolation's noise can make it far too light.", "The remaining notes are on the crystal's structure and ground state.", "In a chromate or an alkali metal's vanadate, the gap in r²SCAN can be too wide, as four were by 15 to 23% in our tests."], "caution": "Some of these results are doubtful; see the notes after them.", "structure": {"cell": {"a": 7.089, "c": 11.577}, "sites": [["K", "2b", "1/3", "2/3", -0.0445], ["V", "6c", 0.1225, 0.3336, 0.318], ["Se", "2a", 0, 0, 0.0982], ["Se", "2b", "1/3", "2/3", 0.5422], ["O", "6c", 0.0798, 0.5383, 0.2932], ["O", "6c", 0.1184, 0.8666, 0.1622], ["O", "6c", 0.1228, 0.8704, 0.8505], ["O", "6c", 0.198, 0.7825, 0.4795]], "relaxed_in": "r²SCAN", "starting_structure": "a measured one from the Crystallography Open Database"}, "values": {"electron_mass_mₑ": 10, "electron_masses_by_direction_mₑ": {"in the ab plane": 7.9, "along c": 27}, "electron_density_of_states_mass_mₑ": 15, "effective_density_of_conduction_states_at_300_K_per_cm3": 1.5e+21, "conduction_bottom_at": "A", "distance_to_the_next_conduction_band_eV": 0.0, "hole_mass_mₑ": 4.7, "hole_masses_by_direction_mₑ": {"in the ab plane": 3.2, "along c": "over 50"}, "hole_density_of_states_mass_mₑ": 14, "effective_density_of_valence_states_at_300_K_per_cm3": 1.3e+21, "valence_top_at": "H", "distance_to_the_next_valence_band_eV": 0.0}, "ground_state": {"method": "r²SCAN", "program": "dft", "energy_above_hull_meV_per_atom": 0, "magnetic_order": "none"}, "notes_on_the_results": {"notes": ["Two bands meet at the conduction bottom, to within 5 meV.", "Holes, whose edge lies at H: 3.16 mₑ in the ab plane and 1300 along c, with a harmonic mean of 4.74. Their density-of-states mass, with all bands and valleys, is 14.0 mₑ. Two bands meet at the edge, to within 5 meV.", "The remaining notes are on the crystal's structure and ground state.", "The crystal's relaxation moved far from the starting structure."], "on_the_method": {"known_error": "We have no test on bands as narrow as its electrons' and holes', whose masses depend strongly on the functional, and whose real carriers often hop as small polarons."}}, "run_times": {"this_property": ["r²SCAN single point with band energies, 4 runs (36 atoms, 32 k-points): from 18 s (bands at 24 k-points) to 2.5 min (bands at 320 k-points) on 16 vCPUs (AMD EPYC), summing to 6.2 min.", "r²SCAN single point with band energies (36 atoms, 32 k-points, bands at 1 k-point): 24 s on 4 vCPUs (AMD EPYC).", "BoltzTraP2, band interpolation and Boltzmann transport (36 atoms, 16 bands, 126 irreducible k-points): 4 s on 4 vCPUs (AMD EPYC).", "Together these used 1.7 vCPU-hours."]}}